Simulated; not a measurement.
{"material": "amorphous SiO₂/largely crystalline HfO₂ with an oxide layer of 75% B and 25% Hg", "family": "dipole layers between amorphous silica and largely crystalline hafnia", "design": {"dopant": "Hg", "codopant": "B", "share": 75}, "added_cations_1e14_per_cm2": {"B": 5.44, "Hg": 1.81}, "method": "Learned potentials made this structure. NEP89 quenched the two films, and PET-MAD relaxed them, and then, with every mass set to 25 u, melted the middle of the stack at 5000 K, held it at 3200 K for 4.5 ps, cooled it to 1400 K in 9 ps and then to 100 K, and relaxed it. r²SCAN at 500 eV (PAW, Γ point, dipole correction) then relaxed it for up to 12 steps, towards 0.12 eV/Å. Atoms tagged 0 stayed where the potentials put them, and those tagged 2 moved as one body. The undoped stacks' and crystalline oxides' values were calculated beforehand in the DFT code, with the same PAW files. A threshold shift is the vacuum step of a blank, which is the same stack with a layer of HfO₂, less this stack's.", "check_against_measurements": "This method missed its check: for six elements, differences between mean shifts were 0.32 V off, where 0.25 was allowed and predicting no change gives 0.44. That supports a large change's direction, and not its size. The other quantities are unchecked. No measured shift was compared for B. No measured shift was compared for Hg.", "limits": "There is no silicon channel, gate metal or fixed charge, and the layer was put at the interface by hand. The potentials have no explicit long-range electrostatics. PET-MAD's energies favour large dipoles more than r²SCAN's do, so it probably exaggerates differences between layers. The slab's free faces can set its gap. The melt's height is fixed by an assumed volume for each oxide, which the added thickness mostly repeats.", "note": "This is one small glass. Its step scatters from glass to glass by 0.6 to 1.2 V, depending on the layer, so only the mean of many is a prediction. A state's shares are as the DFT code divides it among the atoms, and another division would give other shares.", "zero_of_the_shifts": "The blank only adds HfO₂ to HfO₂, which should shift nothing, yet its vacuum step lies 0.26 ± 0.05 V from that of the stack with no layer, for an unknown cause. So the zero of these shifts is unsure by about that much, and those from the blank were mostly more negative than the measured ones.", "threshold_shift_of_all_cells_V": {"mean": -0.563, "standard_error": 0.1, "cells": 96, "mean_from_the_stack_with_no_layer": -0.303}, "left_out_of_the_mean_because": "the gap was under 0.2 eV", "r2SCAN": {"vacuum_step_hafnia_less_silica_eV": 0.72, "slab_gap_eV": 0.054, "highest_filled_state_shares": {"Si": 0.0, "O": 0.95, "Hf": 0.05, "B": 0.0, "Hg": 0.0}, "lowest_empty_state_shares": {"Si": 0.02, "O": 0.45, "Hf": 0.01, "B": 0.01, "Hg": 0.51}, "threshold_shift_V": -2.552, "largest_force_left_eV_per_angstrom": 1.164, "dopants": {"B": {"effective_coordination_number": 3.05, "oxygen_bond_angstrom": 1.384, "share_of_its_oxygens_on_Si": 0.18, "share_of_its_oxygens_on_Hf": 0.76}, "Hg": {"effective_coordination_number": 2.46, "oxygen_bond_angstrom": 2.167, "share_of_its_oxygens_on_Si": 0.8, "share_of_its_oxygens_on_Hf": 0.2}}, "Si_O_Si_bridges": 44, "oxygens_on_one_Si": 8, "O_O_bonds": 0}, "structure_from_the_learned_potentials": {"cell_angstrom": [10.5, 10.5, 29.0], "elements": "Si O O O O Si O Si O O O O O O O O Si O O O O Si Si O Si Si Si Si O O O O O O O O O Si O O O Si Si O O O Si O Si Si Si Si O O Si O O O O O O O Si Si O O Si Si O Si O O Hf O O O Hf O O Hf O Hf Hf Hf O O O Hf Hf Hf O O O O O O O O O O O Hf O Hf Hf O O O Hf Hf O Hf O Hf O O O O O Hf Hf O O O O O Hf O O O O Hf Hf O Hf O O O O O O O Hf Hf O O O B Hg O O O Hg B B O O B O B B O O", "tags": "1111100110011010000000000111011101111111110010011001101101101011000000012121111111212112121212121221222211211111112122222122211122122111222212221111111111111111111", "positions_angstrom": [[2.613, 0.199, 11.153], [7.754, 5.174, 11.853], [8.428, 0.75, 11.202], [2.446, 9.548, 12.284], [4.081, 0.12, 10.482], [8.188, 0.898, 6.931], [1.486, 5.811, 5.282], [5.812, 2.458, 12.738], [1.169, 7.142, 11.86], [5.612, 6.841, 7.278], [10.018, 4.666, 8.541], [8.41, 3.24, 10.191], [1.042, 8.326, 14.179], [2.063, 1.444, 7.902], [8.703, 8.865, 10.464], [3.98, 1.221, 5.953], [5.26, 0.381, 6.524], [0.76, 6.857, 7.597], [5.217, 0.581, 8.124], [10.128, 4.132, 6.034], [8.543, 2.496, 7.257], [6.962, 6.324, 8.077], [1.515, 7.2, 6.191], [6.756, 0.891, 6.118], [4.861, 9.972, 9.232], [1.723, 5.679, 11.406], [9.32, 2.002, 10.697], [8.132, 3.226, 14.823], [9.312, 0.175, 5.956], [6.098, 3.155, 11.24], [8.449, 7.191, 13.375], [2.955, 5.301, 12.45], [3.102, 7.544, 6.404], [7.874, 9.464, 13.015], [4.478, 3.258, 13.177], [5.586, 0.897, 13.123], [6.25, 9.414, 9.837], [1.178, 2.838, 12.152], [1.6, 10.263, 9.979], [10.322, 1.617, 9.45], [6.708, 5.307, 9.444], [7.859, 5.662, 13.397], [1.259, 4.335, 5.995], [4.125, 8.691, 8.539], [1.79, 5.822, 9.767], [7.865, 5.227, 7.211], [2.407, 1.551, 6.271], [10.398, 9.568, 12.204], [1.132, 8.594, 12.627], [0.943, 5.465, 8.418], [9.067, 4.085, 7.29], [7.72, 9.147, 9.231], [8.738, 4.673, 14.339], [0.387, 9.993, 7.821], [8.874, 9.79, 11.777], [7.137, 2.847, 13.603], [1.448, 0.438, 5.575], [2.24, 1.743, 11.521], [3.388, 4.526, 15.161], [7.754, 7.709, 8.51], [0.89, 4.274, 11.431], [8.077, 10.421, 8.276], [7.188, 4.246, 10.653], [3.183, 4.113, 13.631], [0.643, 8.482, 5.638], [5.111, 9.277, 6.199], [0.287, 9.986, 6.198], [4.492, 8.036, 7.083], [2.027, 2.975, 5.538], [0.948, 0.635, 8.822], [1.867, 4.512, 7.498], [1.819, 3.193, 13.581], [8.453, 9.832, 22.18], [8.713, 9.623, 19.899], [4.572, 9.825, 23.666], [4.326, 6.235, 18.016], [7.544, 2.728, 18.343], [5.993, 6.043, 19.728], [8.879, 1.298, 17.736], [5.433, 10.259, 14.844], [3.081, 8.421, 18.459], [4.776, 7.697, 19.533], [0.618, 1.071, 23.277], [10.435, 1.348, 16.454], [7.338, 1.083, 21.897], [6.274, 8.503, 18.572], [4.751, 6.785, 15.27], [5.87, 1.078, 23.29], [7.37, 6.571, 18.182], [3.21, 6.316, 22.186], [3.507, 2.85, 20.115], [1.763, 9.818, 23.704], [8.342, 4.704, 18.116], [4.572, 6.32, 23.668], [0.635, 6.189, 19.363], [1.765, 6.316, 23.705], [10.113, 9.937, 16.157], [7.018, 6.332, 23.718], [1.768, 2.817, 23.704], [3.221, 6.318, 20.138], [4.622, 4.576, 21.702], [0.621, 8.069, 23.281], [4.619, 1.073, 21.705], [0.62, 4.568, 23.28], [1.343, 8.927, 16.009], [5.585, 3.222, 18.671], [4.576, 2.828, 23.659], [0.706, 7.84, 17.563], [2.239, 6.504, 18.048], [10.072, 8.111, 19.427], [0.606, 3.422, 18.989], [4.628, 1.314, 19.479], [1.224, 9.429, 19.632], [9.76, 4.687, 19.632], [9.865, 1.083, 21.693], [8.683, 6.497, 20.027], [9.87, 8.077, 21.697], [4.623, 8.068, 21.708], [9.823, 9.832, 23.651], [5.869, 4.578, 23.292], [8.456, 6.332, 22.186], [3.582, 9.932, 20.058], [7.341, 8.08, 21.9], [7.018, 2.829, 23.712], [7.015, 9.83, 23.709], [1.967, 0.366, 16.272], [4.358, 4.66, 19.452], [6.542, 0.886, 18.954], [2.092, 1.068, 21.889], [9.824, 6.326, 23.659], [8.46, 3.029, 20.069], [8.454, 2.833, 22.181], [3.208, 9.819, 22.187], [3.578, 0.994, 17.88], [7.734, 9.926, 18.027], [1.349, 2.745, 16.903], [9.867, 4.58, 21.696], [2.096, 8.067, 21.896], [7.34, 4.585, 21.902], [2.092, 4.568, 21.891], [6.528, 8.206, 14.44], [9.826, 2.828, 23.653], [5.871, 8.076, 23.295], [3.208, 2.82, 22.182], [4.165, 1.104, 15.601], [8.692, 8.059, 17.873], [2.586, 4.421, 18.12], [7.639, 8.266, 13.636], [4.999, 7.254, 11.705], [3.837, 8.982, 15.312], [6.856, 6.545, 16.294], [6.391, 5.792, 14.044], [5.225, 4.014, 15.829], [3.243, 0.868, 16.565], [3.774, 7.623, 15.555], [9.37, 2.245, 15.075], [7.165, 3.228, 16.183], [1.54, 3.486, 18.0], [10.204, 2.211, 12.048], [6.142, 6.808, 15.082], [2.509, 9.327, 19.346], [2.58, 7.158, 16.082], [6.745, 10.314, 16.267]]}, "structure_after_r2SCAN": {"cell_angstrom": [10.5, 10.5, 29.0], "elements": "Si O O O O Si O Si O O O O O O O O Si O O O O Si Si O Si Si Si Si O O O O O O O O O Si O O O Si Si O O O Si O Si Si Si Si O O Si O O O O O O O Si Si O O Si Si O Si O O Hf O O O Hf O O Hf O Hf Hf Hf O O O Hf Hf Hf O O O O O O O O O O O Hf O Hf Hf O O O Hf Hf O Hf O Hf O O O O O Hf Hf O O O O O Hf O O O O Hf Hf O Hf O O O O O O O Hf Hf O O O B Hg O O O Hg B B O O B O B B O O", "tags": "1111100110011010000000000111011101111111110010011001101101101011000000012121111111212112121212121221222211211111112122222122211122122111222212221111111111111111111", "positions_angstrom": [[2.64, 0.22, 11.156], [7.609, 5.538, 11.834], [8.46, 0.93, 11.014], [2.501, 9.504, 12.254], [4.098, 0.129, 10.487], [8.188, 0.898, 6.931], [1.486, 5.811, 5.282], [5.867, 2.775, 12.748], [1.044, 7.245, 11.955], [5.612, 6.841, 7.278], [10.018, 4.666, 8.541], [8.538, 3.502, 10.318], [0.981, 8.704, 14.228], [2.063, 1.444, 7.902], [8.676, 8.961, 10.493], [3.98, 1.221, 5.953], [5.26, 0.381, 6.524], [0.76, 6.857, 7.597], [5.217, 0.581, 8.124], [10.128, 4.132, 6.034], [8.543, 2.496, 7.257], [6.962, 6.324, 8.077], [1.515, 7.2, 6.191], [6.756, 0.891, 6.118], [4.861, 9.972, 9.232], [1.586, 5.814, 11.393], [9.4, 2.179, 10.669], [8.101, 3.793, 14.846], [9.312, 0.175, 5.956], [6.176, 3.344, 11.231], [8.303, 7.682, 13.266], [2.917, 5.52, 12.379], [3.102, 7.544, 6.404], [7.921, 9.95, 12.975], [4.519, 3.615, 13.085], [5.606, 1.235, 13.096], [6.234, 9.39, 9.841], [1.232, 2.886, 12.186], [1.615, 10.298, 9.992], [10.4, 1.731, 9.435], [6.696, 5.375, 9.427], [7.708, 6.169, 13.32], [1.259, 4.335, 5.995], [4.125, 8.691, 8.539], [1.712, 5.927, 9.782], [7.865, 5.227, 7.211], [2.407, 1.551, 6.271], [10.433, 9.769, 12.091], [1.05, 8.754, 12.668], [0.943, 5.465, 8.418], [9.067, 4.085, 7.29], [7.707, 9.151, 9.228], [8.589, 5.259, 14.297], [0.387, 9.993, 7.821], [8.894, 10.021, 11.692], [7.114, 3.256, 13.669], [1.448, 0.438, 5.575], [2.279, 1.746, 11.612], [3.416, 5.059, 15.009], [7.754, 7.709, 8.51], [0.927, 4.335, 11.467], [8.077, 10.421, 8.276], [7.24, 4.449, 10.683], [3.2, 4.308, 13.634], [0.643, 8.482, 5.638], [5.111, 9.277, 6.199], [0.287, 9.986, 6.198], [4.492, 8.036, 7.083], [2.027, 2.975, 5.538], [0.948, 0.635, 8.822], [1.867, 4.512, 7.498], [1.893, 3.345, 13.585], [8.402, 10.848, 22.164], [8.656, 10.604, 19.897], [4.521, 10.841, 23.65], [4.3, 7.262, 17.981], [7.559, 3.645, 18.372], [5.945, 7.068, 19.756], [8.89, 2.164, 17.736], [5.444, 10.896, 14.956], [3.0, 9.382, 18.447], [4.714, 8.717, 19.546], [0.567, 2.087, 23.261], [10.473, 2.15, 16.517], [7.287, 2.099, 21.88], [6.195, 9.467, 18.531], [4.668, 7.423, 15.303], [5.818, 2.094, 23.274], [7.322, 7.506, 18.247], [3.159, 7.332, 22.17], [3.498, 3.866, 20.073], [1.712, 10.834, 23.688], [8.268, 5.658, 18.118], [4.521, 7.336, 23.651], [0.592, 7.207, 19.484], [1.714, 7.332, 23.688], [10.158, 10.792, 15.94], [6.966, 7.348, 23.702], [1.716, 3.833, 23.687], [3.193, 7.291, 20.098], [4.571, 5.592, 21.686], [0.569, 9.085, 23.265], [4.567, 2.089, 21.689], [0.568, 5.584, 23.264], [1.264, 9.695, 15.986], [5.584, 4.241, 18.572], [4.524, 3.844, 23.643], [0.637, 8.747, 17.568], [2.164, 7.424, 18.172], [10.019, 9.098, 19.461], [0.491, 4.485, 18.751], [4.574, 2.302, 19.491], [1.145, 10.452, 19.558], [9.714, 5.677, 19.628], [9.814, 2.099, 21.677], [8.614, 7.482, 19.98], [9.818, 9.093, 21.681], [4.571, 9.084, 21.692], [9.771, 10.848, 23.635], [5.818, 5.594, 23.276], [8.404, 7.348, 22.169], [3.512, 10.952, 19.999], [7.289, 9.096, 21.884], [6.967, 3.845, 23.696], [6.964, 10.845, 23.693], [2.011, 1.089, 16.361], [4.385, 5.652, 19.438], [6.495, 1.881, 18.964], [2.04, 2.084, 21.873], [9.773, 7.342, 23.642], [8.458, 4.001, 20.059], [8.402, 3.848, 22.165], [3.157, 10.835, 22.171], [3.662, 2.015, 17.8], [7.669, 10.857, 18.116], [1.421, 3.582, 16.819], [9.816, 5.596, 21.68], [2.045, 9.083, 21.88], [7.289, 5.601, 21.885], [2.041, 5.584, 21.874], [6.457, 8.806, 14.405], [9.775, 3.844, 23.637], [5.82, 9.092, 23.278], [3.157, 3.836, 22.166], [4.139, 1.816, 15.51], [8.629, 9.024, 17.87], [2.579, 5.366, 18.03], [7.573, 8.801, 13.591], [4.012, 7.158, 13.214], [3.879, 9.647, 15.496], [6.823, 7.251, 16.291], [6.237, 6.413, 13.997], [5.157, 4.488, 15.959], [3.257, 1.676, 16.562], [3.721, 8.324, 15.78], [9.444, 2.974, 15.068], [7.176, 3.893, 16.203], [1.529, 4.437, 17.86], [10.259, 2.274, 12.058], [6.137, 7.484, 15.152], [2.438, 10.327, 19.3], [2.512, 7.863, 16.15], [6.79, 11.123, 16.244]]}, "run_times": ["melt and quench of 2 cells with the learned potential PET-MAD, 64 runs (163 atoms): 2,008 to 6,392 s each on 4 vCPUs (AMD EPYC, Intel Xeon).", "r²SCAN relaxation, 120 runs (163 atoms): 135 to 1,587 s each on 16 vCPUs (AMD EPYC, Intel Xeon).", "HSE06 single point, 3 runs (163 atoms): 745 to 1,022 s each on 16 vCPUs (Intel Xeon)."]}